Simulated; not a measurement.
{"material": "Pd₂B on GaP(001)", "family": "metallic compounds on III–V and II–VI semiconductors", "design": {"semiconductor": "GaP", "face": "(001)", "contact": "Pd2B"}, "name": "Pd₂B on GaP(001)", "semiconductor": "GaP", "semiconductor_face": "(001)", "contact": "Pd2B", "contact_structure": "relaxed from COD 1511294", "contact_space_group": "Pnnm", "spin": "none, so any magnetic order is left out", "terminating_element": null, "segregated_element": null, "method": "Periodic cells of alternating semiconductor and contact, each with two interfaces and its own orientation of the contact, which takes the strain. The learned potential PET-MAD chose each cell's endings and arrangement. Our DFT code then relaxed all but the semiconductor's middle in r²SCAN (PAW, 480 eV). A barrier joins r²SCAN's Fermi level to the bulk's HSE06 band edges through the electrostatic potential in that middle, with spin–orbit coupling in the valence edge. It and the interface energy are means of the cell's two interfaces. The interface energy is against the bulk semiconductor and the strained contact, whose strain energy is the learned potential's, at the chemical potentials given, which are in the middle of any range that is left free, and against the pure element for any added atoms. That with no reservoir has each cell at the potentials that favour it least, of those that the two crystals allow. A relaxation has settled once its forces are under 0.12 eV/Å and the next step promises under 0.03 eV, or once they are under 0.35 eV/Å and two steps have gained under 0.03 eV.", "check_against_measurements": {"summary": "This method failed its comparison with measurements on such contacts. Against 47 published barriers of cleanly laid contacts on III–V crystals, nearly all pure metals and two on an antimony-covered face, it was 0.30 eV off (root mean square), and 0.19 eV too low on average. The difference between two contacts on one crystal was 0.22 eV off, which is worse than the 0.17 eV of predicting none, though the difference between two semiconductors under one metal did beat that. These compounds, the ordered alloys and interface energies are unchecked. So these values are this method's, and aren't known to be a real contact's.", "properties": {}}, "notes": ["every interface is clean and at 0 K; the search lets the outer 3 to 4 Å of each crystal mix, which for a reactive metal can take up most or all of the contact, as that may be only 11 Å thick", "the search is short and can miss the lowest arrangement, and the barriers have no image lowering or band bending", "the k-mesh is shifted to leave out the zone's centre, so states at a band's very edge aren't sampled; a negative barrier means that the Fermi level lies in the band, and its size is rough", "VASP supplied the band edges' small steps from the k-mesh to the true extrema, and the spin–orbit shift"], "caution": "Some of these results are doubtful; see the notes after them.", "electron_barrier_eV": 1.28, "hole_barrier_eV": 0.95, "hse06_band_gap_eV": 2.23, "interface_energy_J_per_m2": 0.63, "interface_energy_with_no_reservoir_J_per_m2": 1.18, "values_are": "means over the cells", "cells_without_a_result": 0, "barrier_standard_error_eV": 0.07, "barrier_standard_error_is": "from the 0.14 eV by which such a contact's cells usually scatter", "chemical_potentials_against_the_elements_eV": {"Ga": -0.53, "P": -0.53, "Pd": -0.21, "B": -0.43}, "cells": [{"contact_face": "(101)", "contact_strains_percent": [6.1, -3.8], "area_angstrom2": 59.4, "formula": "B16Ga34P32Pd44", "electron_barrier_eV": 1.36, "hole_barrier_eV": 0.87, "interface_energy_J_per_m2": 0.5, "rough_electron_barriers_at_the_semiconductors_upper_and_lower_faces_from_the_field_in_its_middle_eV": [1.6, 1.12], "k_mesh": [4, 4, 1], "largest_force_eV_per_angstrom": 0.077, "relaxation_settled": true, "thickest_mixed_layer_angstrom": 1.6, "contact_atoms": 60, "contact_atoms_over_3.6_angstrom_from_the_semiconductors": 29, "structure_from_the_learned_potential": {"lattice_angstrom": [[7.707, 0.0, 0.0], [0.0, 7.707, 0.0], [2.542, -3.587, 35.489]], "species": ["Pd", "Pd", "Pd", "Pd", "B", "B", "B", "B", "Pd", "Pd", "Pd", "Pd", "Pd", "Pd", "Pd", "Pd", "Ga", "Ga", "Pd", "Pd", "P", "P", "P", "P", "Ga", "Ga", "Ga", "Ga", "P", "P", "P", "P", "Ga", "Ga", "Ga", "Ga", "P", "P", "P", "P", "Ga", "Ga", "Ga", "Ga", "P", "P", "P", "P", "Ga", "Ga", "Ga", "Ga", "P", "P", "P", "P", "Ga", "Ga", "Ga", "Ga", "P", "P", "P", "P", "Ga", "Ga", "Ga", "Ga", "P", "P", "P", "P", "Ga", "Ga", "Ga", "Ga", "P", "P", "P", "P", "Pd", "Pd", "Ga", "Ga", "Ga", "Pd", "Pd", "Pd", "Pd", "Ga", "Pd", "Pd", "Pd", "Pd", "B", "B", "B", "B", "Pd", "Pd", "Pd", "Pd", "Pd", "Pd", "Pd", "Pd", "B", "B", "B", "B", "Pd", "Pd", "Pd", "Pd", "Pd", "Pd", "Pd", "Pd", "B", "B", "B", "B", "Pd", "Pd", "Pd", "Pd"], "cartesian_positions_angstrom": [[1.863, 6.738, -14.902], [0.549, 4.117, -14.793], [5.709, 2.845, -14.732], [4.473, 0.241, -14.814], [2.424, 4.702, -14.141], [6.389, 0.867, -14.18], [2.508, 0.834, -14.111], [6.328, 4.688, -13.94], [3.14, 2.754, -13.622], [4.301, 5.425, -13.616], [6.98, 6.614, -13.568], [0.57, 1.497, -13.55], [1.643, 5.624, -12.423], [5.72, 1.206, -12.251], [7.347, 3.748, -11.975], [3.051, 0.282, -12.05], [4.866, 3.574, -11.902], [0.393, 7.766, -11.455], [5.566, 5.968, -11.217], [2.54, 3.562, -10.987], [3.326, 5.936, -10.791], [7.71, 2.058, -10.294], [0.101, 5.601, -10.423], [3.872, 1.736, -10.334], [5.795, 1.859, -8.917], [1.924, 5.771, -8.833], [1.915, 1.968, -8.874], [5.874, 5.745, -8.815], [1.921, 0.019, -7.515], [5.763, 3.806, -7.524], [5.795, 7.68, -7.495], [1.945, 3.862, -7.461], [3.863, 3.857, -6.114], [3.848, -0.001, -6.137], [-0.006, 3.855, -6.129], [0.016, -0.0, -6.121], [3.854, 5.781, -4.769], [3.854, 1.927, -4.769], [0.0, 5.781, -4.769], [0.0, 1.927, -4.769], [5.781, 1.927, -3.406], [5.781, 5.781, -3.406], [1.927, 1.927, -3.406], [1.927, 5.781, -3.406], [5.781, 3.854, -2.044], [5.781, 0.0, -2.044], [1.927, 3.854, -2.044], [1.927, 0.0, -2.044], [0.0, 0.0, -0.681], [0.0, 3.854, -0.681], [3.854, 0.0, -0.681], [3.854, 3.854, -0.681], [0.0, 1.927, 0.681], [0.0, 5.781, 0.681], [3.854, 1.927, 0.681], [3.854, 5.781, 0.681], [1.927, 5.781, 2.044], [1.927, 1.927, 2.044], [5.781, 5.781, 2.044], [5.781, 1.927, 2.044], [1.927, 0.0, 3.406], [1.927, 3.854, 3.406], [5.781, 0.0, 3.406], [5.781, 3.854, 3.406], [3.854, 3.854, 4.769], [3.854, 0.0, 4.769], [7.708, 3.854, 4.769], [7.708, 0.0, 4.769], [3.839, 5.783, 6.129], [3.882, 1.927, 6.105], [7.665, 5.771, 6.147], [7.733, 1.929, 6.126], [1.979, 1.937, 7.479], [1.905, 5.728, 7.484], [5.796, 1.938, 7.485], [5.728, 5.785, 7.555], [1.842, 7.683, 8.773], [5.795, 3.836, 8.877], [1.94, 3.818, 8.913], [5.784, 0.046, 8.91], [0.008, 0.527, 10.074], [-0.005, 3.863, 10.174], [3.902, 3.704, 10.279], [2.767, 7.316, 10.887], [7.045, 6.089, 11.012], [5.172, 0.519, 11.169], [1.801, 2.11, 11.571], [1.958, 4.955, 11.68], [4.648, 5.658, 11.758], [6.895, 2.218, 11.81], [4.509, 3.058, 12.745], [0.695, 7.184, 12.886], [7.088, 4.46, 12.997], [3.345, 0.457, 13.183], [1.428, 1.358, 13.474], [5.277, 1.157, 13.408], [1.28, 5.207, 13.589], [5.069, 4.918, 13.624], [5.817, 6.918, 14.193], [3.194, 5.697, 14.309], [1.9, 3.226, 14.269], [7.136, 1.737, 14.299], [1.859, 0.663, 15.521], [5.731, 4.449, 15.543], [4.556, 1.843, 15.416], [0.63, 5.749, 15.507], [2.595, 2.518, 16.136], [6.359, 6.366, 16.179], [2.511, 6.402, 16.188], [6.394, 2.479, 16.17], [0.58, 3.146, 16.833], [4.401, 7.07, 16.813], [3.193, 4.41, 16.827], [7.05, 0.511, 16.882], [3.147, 1.88, 18.06], [7.004, 5.708, 18.1], [5.778, 3.079, 18.078], [1.894, 6.973, 18.116], [3.806, 3.787, 18.705], [7.622, 7.594, 18.826], [3.78, 7.608, 18.764], [7.652, 3.703, 18.766], [1.818, 4.43, 19.364], [5.645, 0.599, 19.407], [4.479, 5.662, 19.389], [0.64, 1.755, 19.462]]}, "structure_relaxed_in_r2scan": {"lattice_angstrom": [[7.707, 0.0, 0.0], [0.0, 7.707, 0.0], [2.446, -3.642, 35.478]], "species": ["Pd", "Pd", "Pd", "Pd", "B", "B", "B", "B", "Pd", "Pd", "Pd", "Pd", "Pd", "Pd", "Pd", "Pd", "Ga", "Ga", "Pd", "Pd", "P", "P", "P", "P", "Ga", "Ga", "Ga", "Ga", "P", "P", "P", "P", "Ga", "Ga", "Ga", "Ga", "P", "P", "P", "P", "Ga", "Ga", "Ga", "Ga", "P", "P", "P", "P", "Ga", "Ga", "Ga", "Ga", "P", "P", "P", "P", "Ga", "Ga", "Ga", "Ga", "P", "P", "P", "P", "Ga", "Ga", "Ga", "Ga", "P", "P", "P", "P", "Ga", "Ga", "Ga", "Ga", "P", "P", "P", "P", "Pd", "Pd", "Ga", "Ga", "Ga", "Pd", "Pd", "Pd", "Pd", "Ga", "Pd", "Pd", "Pd", "Pd", "B", "B", "B", "B", "Pd", "Pd", "Pd", "Pd", "Pd", "Pd", "Pd", "Pd", "B", "B", "B", "B", "Pd", "Pd", "Pd", "Pd", "Pd", "Pd", "Pd", "Pd", "B", "B", "B", "B", "Pd", "Pd", "Pd", "Pd"], "cartesian_positions_angstrom": [[1.888, 6.74, -14.888], [0.595, 4.134, -14.81], [5.767, 2.848, -14.77], [4.513, 0.286, -14.849], [2.468, 4.737, -14.182], [6.424, 0.859, -14.19], [2.54, 0.836, -14.12], [6.356, 4.694, -13.98], [3.162, 2.769, -13.634], [4.345, 5.473, -13.658], [7.03, 6.618, -13.58], [0.606, 1.527, -13.554], [1.663, 5.542, -12.41], [5.748, 1.27, -12.264], [7.375, 3.692, -11.965], [3.111, 0.206, -12.064], [4.907, 3.634, -12.008], [0.446, 7.729, -11.489], [5.581, 6.02, -11.218], [2.633, 3.491, -11.004], [3.342, 5.871, -10.725], [7.71, 1.996, -10.304], [0.084, 5.6, -10.42], [3.873, 1.65, -10.326], [5.79, 1.842, -8.922], [1.898, 5.803, -8.84], [1.94, 1.97, -8.89], [5.811, 5.745, -8.836], [1.902, 0.035, -7.509], [5.75, 3.797, -7.543], [5.777, 7.675, -7.492], [1.932, 3.871, -7.485], [3.852, 3.855, -6.125], [3.837, -0.0, -6.136], [-0.017, 3.854, -6.145], [-0.006, -0.001, -6.122], [3.854, 5.781, -4.769], [3.854, 1.927, -4.769], [0.0, 5.781, -4.769], [0.0, 1.927, -4.769], [5.781, 1.927, -3.406], [5.781, 5.781, -3.406], [1.927, 1.927, -3.406], [1.927, 5.781, -3.406], [5.781, 3.854, -2.044], [5.781, 0.0, -2.044], [1.927, 3.854, -2.044], [1.927, 0.0, -2.044], [0.0, 0.0, -0.681], [0.0, 3.854, -0.681], [3.854, 0.0, -0.681], [3.854, 3.854, -0.681], [0.0, 1.927, 0.681], [0.0, 5.781, 0.681], [3.854, 1.927, 0.681], [3.854, 5.781, 0.681], [1.927, 5.781, 2.044], [1.927, 1.927, 2.044], [5.781, 5.781, 2.044], [5.781, 1.927, 2.044], [1.927, 0.0, 3.406], [1.927, 3.854, 3.406], [5.781, 0.0, 3.406], [5.781, 3.854, 3.406], [3.854, 3.854, 4.769], [3.854, 0.0, 4.769], [7.708, 3.854, 4.769], [7.708, 0.0, 4.769], [3.838, 5.783, 6.137], [3.878, 1.93, 6.112], [7.663, 5.767, 6.161], [7.731, 1.931, 6.134], [1.972, 1.902, 7.493], [1.901, 5.688, 7.506], [5.796, 1.965, 7.492], [5.725, 5.805, 7.572], [1.875, 7.646, 8.779], [5.777, 3.857, 8.891], [2.015, 3.767, 8.931], [5.761, 0.084, 8.912], [0.012, 0.509, 10.061], [0.028, 3.987, 10.112], [3.934, 3.614, 10.345], [2.749, 7.348, 10.908], [6.983, 6.122, 11.078], [5.227, 0.531, 11.21], [1.727, 2.112, 11.6], [1.982, 4.935, 11.682], [4.607, 5.676, 11.758], [6.837, 2.352, 11.688], [4.532, 3.068, 12.768], [0.734, 7.19, 12.862], [7.107, 4.499, 13.007], [3.352, 0.477, 13.174], [1.458, 1.358, 13.512], [5.285, 1.166, 13.412], [1.298, 5.22, 13.587], [5.087, 4.937, 13.615], [5.845, 6.944, 14.176], [3.216, 5.713, 14.306], [1.941, 3.242, 14.26], [7.144, 1.81, 14.232], [1.856, 0.673, 15.515], [5.733, 4.451, 15.525], [4.563, 1.852, 15.405], [0.636, 5.771, 15.5], [2.586, 2.524, 16.134], [6.34, 6.364, 16.165], [2.519, 6.39, 16.176], [6.414, 2.485, 16.138], [0.574, 3.178, 16.806], [4.392, 7.094, 16.795], [3.2, 4.409, 16.816], [7.052, 0.52, 16.828], [3.132, 1.848, 18.048], [6.989, 5.696, 18.07], [5.756, 3.049, 18.065], [1.884, 6.934, 18.108], [3.797, 3.748, 18.687], [7.629, 7.579, 18.768], [3.77, 7.583, 18.754], [7.632, 3.697, 18.737], [1.808, 4.388, 19.35], [5.653, 0.544, 19.388], [4.466, 5.622, 19.365], [0.619, 1.735, 19.421]]}}, {"contact_face": "(010)", "contact_strains_percent": [4.2, -3.9], "area_angstrom2": 74.3, "formula": "B20Ga45P40Pd53", "electron_barrier_eV": 1.21, "hole_barrier_eV": 1.02, "interface_energy_J_per_m2": 0.64, "rough_electron_barriers_at_the_semiconductors_upper_and_lower_faces_from_the_field_in_its_middle_eV": [1.15, 1.27], "k_mesh": [6, 2, 1], "largest_force_eV_per_angstrom": 0.05, "relaxation_settled": true, "thickest_mixed_layer_angstrom": 0.6, "contact_atoms": 73, "contact_atoms_over_3.6_angstrom_from_the_semiconductors": 44, "structure_from_the_learned_potential": {"lattice_angstrom": [[3.854, 3.854, 0.0], [-11.561, 7.707, 0.0], [5.719, -1.57, 35.849]], "species": ["Pd", "Pd", "Pd", "Pd", "Pd", "B", "B", "B", "B", "B", "Pd", "Pd", "Pd", "Pd", "Pd", "Pd", "Pd", "Pd", "Pd", "Pd", "Ga", "Ga", "Pd", "Ga", "Pd", "Ga", "Ga", "P", "P", "P", "P", "P", "Ga", "Ga", "Ga", "Ga", "Ga", "P", "P", "P", "P", "P", "Ga", "Ga", "Ga", "Ga", "Ga", "P", "P", "P", "P", "P", "Ga", "Ga", "Ga", "Ga", "Ga", "P", "P", "P", "P", "P", "Ga", "Ga", "Ga", "Ga", "Ga", "P", "P", "P", "P", "P", "Ga", "Ga", "Ga", "Ga", "Ga", "P", "P", "P", "P", "P", "Ga", "Ga", "Ga", "Ga", "Ga", "P", "P", "P", "P", "P", "Ga", "Ga", "Ga", "Ga", "Ga", "P", "P", "P", "P", "P", "Pd", "Ga", "Ga", "Ga", "Ga", "Ga", "Pd", "Pd", "Pd", "Pd", "Pd", "Pd", "Pd", "Pd", "Pd", "Pd", "B", "B", "B", "B", "B", "Pd", "Pd", "Pd", "Pd", "Pd", "Pd", "Pd", "Pd", "Pd", "Pd", "B", "B", "B", "B", "B", "Pd", "Pd", "Pd", "Pd", "Pd", "Pd", "Pd", "Pd", "Pd", "Pd", "B", "B", "B", "B", "B", "Pd", "Pd", "Pd", "Pd", "Pd"], "cartesian_positions_angstrom": [[-0.94, 6.96, -15.67], [-3.952, 7.716, -15.648], [1.281, 1.536, -15.679], [-1.709, 2.223, -15.652], [-7.205, 8.401, -15.6], [-5.384, 9.21, -14.872], [-2.985, 3.769, -14.835], [0.063, 3.052, -14.854], [-8.513, 9.92, -14.823], [-6.071, 4.657, -14.642], [-6.744, 10.719, -14.174], [-1.189, 4.541, -14.07], [-4.17, 5.266, -13.954], [-7.525, 6.04, -13.936], [1.83, 3.772, -13.892], [-5.525, 7.819, -13.342], [-3.072, 2.519, -13.197], [-2.181, 7.096, -13.157], [-8.98, 8.873, -13.115], [-0.235, 1.967, -13.064], [-7.844, 11.36, -11.892], [0.134, 4.061, -11.85], [-5.593, 10.176, -11.753], [-7.359, 7.714, -11.637], [-5.869, 5.652, -11.635], [-4.052, 3.956, -11.547], [-3.924, 7.642, -11.478], [-0.03, 1.938, -10.47], [0.042, 5.808, -10.273], [-7.721, 9.61, -10.255], [-3.785, 5.766, -10.062], [-7.757, 5.722, -10.076], [1.833, 1.922, -8.986], [-1.851, 1.937, -8.956], [-1.817, 5.744, -8.792], [-5.87, 9.689, -8.763], [-5.76, 5.775, -8.747], [1.926, 3.851, -7.582], [-1.888, 3.802, -7.496], [-9.666, 7.78, -7.49], [-1.907, 7.678, -7.45], [-5.802, 7.728, -7.453], [-7.743, 11.565, -6.144], [-3.856, 7.705, -6.114], [-7.736, 7.717, -6.117], [0.038, 3.852, -6.141], [-3.819, 3.85, -6.119], [0.0, 1.927, -4.769], [-7.708, 5.781, -4.769], [-7.708, 9.634, -4.769], [0.0, 5.781, -4.769], [-3.854, 5.781, -4.769], [-5.781, 9.634, -3.406], [-1.927, 5.781, -3.406], [-5.781, 5.781, -3.406], [1.927, 1.927, -3.406], [-1.927, 1.927, -3.406], [-9.634, 7.708, -2.044], [-1.927, 7.708, -2.044], [-5.781, 7.708, -2.044], [1.927, 3.854, -2.044], [-1.927, 3.854, -2.044], [-3.854, 7.708, -0.681], [0.0, 3.854, -0.681], [-3.854, 3.854, -0.681], [-7.708, 7.708, -0.681], [3.854, 3.854, -0.681], [-7.708, 5.781, 0.681], [0.0, 5.781, 0.681], [-3.854, 5.781, 0.681], [-7.708, 9.634, 0.681], [0.0, 1.927, 0.681], [-1.927, 5.781, 2.044], [-9.634, 9.634, 2.044], [-1.927, 1.927, 2.044], [-5.781, 5.781, 2.044], [-5.781, 9.634, 2.044], [-1.927, 7.708, 3.406], [1.927, 3.854, 3.406], [-1.927, 3.854, 3.406], [-5.781, 7.708, 3.406], [-9.634, 7.708, 3.406], [0.0, 3.854, 4.769], [-7.708, 7.708, 4.769], [3.854, 3.854, 4.769], [-3.854, 3.854, 4.769], [-3.854, 7.708, 4.769], [-0.053, 5.778, 6.095], [-7.633, 9.646, 6.187], [0.005, 1.918, 6.149], [-3.865, 5.768, 6.12], [-7.722, 5.79, 6.146], [1.969, 2.047, 7.438], [-1.997, 1.975, 7.412], [-5.789, 5.683, 7.472], [-1.955, 5.773, 7.487], [-5.701, 9.569, 7.632], [-5.676, 7.562, 8.833], [-2.049, 3.843, 8.841], [1.76, 3.965, 8.86], [-1.944, 7.652, 8.886], [-9.412, 6.96, 9.723], [-9.491, 9.307, 9.857], [-0.231, 0.68, 10.14], [-0.245, 3.301, 10.202], [-3.843, 7.666, 10.329], [-3.94, 3.639, 10.309], [-7.259, 8.182, 10.43], [-1.886, 4.738, 11.466], [-5.078, 5.53, 11.522], [-7.999, 6.043, 11.561], [-7.037, 10.479, 11.566], [1.616, 3.873, 11.614], [-0.371, 1.884, 12.469], [-3.597, 2.569, 12.495], [-8.976, 8.701, 12.608], [-2.887, 7.227, 12.589], [-5.967, 7.976, 12.657], [-1.547, 5.69, 13.26], [-4.653, 6.415, 13.32], [-10.771, 8.015, 13.315], [1.622, 5.011, 13.303], [-7.727, 7.193, 13.39], [-3.349, 4.902, 14.065], [-0.216, 4.21, 14.071], [2.876, 3.426, 14.091], [-6.459, 5.665, 14.129], [-9.523, 6.473, 14.165], [0.911, 1.522, 15.102], [-7.604, 8.392, 15.183], [-2.133, 2.267, 15.078], [-1.408, 6.812, 15.09], [-4.523, 7.576, 15.146], [-8.86, 9.964, 15.888], [-5.799, 9.136, 15.906], [-0.358, 3.058, 15.867], [-3.473, 3.747, 15.852], [-6.573, 4.457, 15.876], [1.432, 3.78, 16.672], [-7.074, 10.715, 16.663], [-1.693, 4.487, 16.697], [-4.789, 5.224, 16.653], [-7.852, 6.001, 16.674], [-9.004, 8.793, 17.69], [-5.946, 7.949, 17.662], [-0.523, 1.88, 17.667], [-3.628, 2.545, 17.636], [-2.866, 7.17, 17.677], [-10.802, 8.052, 18.44], [-7.742, 7.224, 18.424], [1.548, 4.949, 18.471], [-1.55, 5.672, 18.475], [-4.673, 6.411, 18.438], [2.854, 3.448, 19.254], [-9.523, 6.482, 19.189], [-0.214, 4.258, 19.376], [-3.364, 4.898, 19.191], [-6.471, 5.697, 19.237]]}, "structure_relaxed_in_r2scan": {"lattice_angstrom": [[3.854, 3.854, 0.0], [-11.561, 7.707, 0.0], [5.721, -1.582, 35.853]], "species": ["Pd", "Pd", "Pd", "Pd", "Pd", "B", "B", "B", "B", "B", "Pd", "Pd", "Pd", "Pd", "Pd", "Pd", "Pd", "Pd", "Pd", "Pd", "Ga", "Ga", "Pd", "Ga", "Pd", "Ga", "Ga", "P", "P", "P", "P", "P", "Ga", "Ga", "Ga", "Ga", "Ga", "P", "P", "P", "P", "P", "Ga", "Ga", "Ga", "Ga", "Ga", "P", "P", "P", "P", "P", "Ga", "Ga", "Ga", "Ga", "Ga", "P", "P", "P", "P", "P", "Ga", "Ga", "Ga", "Ga", "Ga", "P", "P", "P", "P", "P", "Ga", "Ga", "Ga", "Ga", "Ga", "P", "P", "P", "P", "P", "Ga", "Ga", "Ga", "Ga", "Ga", "P", "P", "P", "P", "P", "Ga", "Ga", "Ga", "Ga", "Ga", "P", "P", "P", "P", "P", "Pd", "Ga", "Ga", "Ga", "Ga", "Ga", "Pd", "Pd", "Pd", "Pd", "Pd", "Pd", "Pd", "Pd", "Pd", "Pd", "B", "B", "B", "B", "B", "Pd", "Pd", "Pd", "Pd", "Pd", "Pd", "Pd", "Pd", "Pd", "Pd", "B", "B", "B", "B", "B", "Pd", "Pd", "Pd", "Pd", "Pd", "Pd", "Pd", "Pd", "Pd", "Pd", "B", "B", "B", "B", "B", "Pd", "Pd", "Pd", "Pd", "Pd"], "cartesian_positions_angstrom": [[-0.935, 6.994, -15.687], [-3.969, 7.752, -15.654], [1.283, 1.564, -15.695], [-1.722, 2.258, -15.672], [-7.186, 8.416, -15.61], [-5.385, 9.243, -14.842], [-2.976, 3.8, -14.838], [0.058, 3.037, -14.861], [-8.516, 9.935, -14.831], [-6.073, 4.673, -14.68], [-6.748, 10.732, -14.172], [-1.165, 4.549, -14.081], [-4.181, 5.255, -13.911], [-7.512, 6.044, -13.93], [1.823, 3.779, -13.878], [-5.501, 7.815, -13.344], [-3.089, 2.538, -13.223], [-2.202, 7.105, -13.203], [-8.96, 8.838, -13.174], [-0.248, 1.97, -13.067], [-7.779, 11.383, -11.873], [0.093, 4.074, -11.852], [-5.554, 10.183, -11.763], [-7.356, 7.736, -11.644], [-5.887, 5.669, -11.642], [-4.089, 3.936, -11.54], [-3.907, 7.617, -11.462], [-0.036, 1.957, -10.464], [0.032, 5.806, -10.251], [-7.716, 9.623, -10.248], [-3.779, 5.74, -10.062], [-7.766, 5.699, -10.071], [1.835, 1.922, -8.996], [-1.855, 1.933, -8.957], [-1.822, 5.739, -8.785], [-5.874, 9.678, -8.768], [-5.758, 5.774, -8.761], [1.925, 3.847, -7.577], [-1.889, 3.8, -7.487], [-9.666, 7.774, -7.498], [-1.907, 7.68, -7.453], [-5.804, 7.72, -7.452], [-7.742, 11.562, -6.151], [-3.856, 7.705, -6.121], [-7.739, 7.712, -6.124], [0.038, 3.85, -6.145], [-3.822, 3.851, -6.124], [0.0, 1.927, -4.769], [-7.708, 5.781, -4.769], [-7.708, 9.634, -4.769], [0.0, 5.781, -4.769], [-3.854, 5.781, -4.769], [-5.781, 9.634, -3.406], [-1.927, 5.781, -3.406], [-5.781, 5.781, -3.406], [1.927, 1.927, -3.406], [-1.927, 1.927, -3.406], [-9.634, 7.708, -2.044], [-1.927, 7.708, -2.044], [-5.781, 7.708, -2.044], [1.927, 3.854, -2.044], [-1.927, 3.854, -2.044], [-3.854, 7.708, -0.681], [0.0, 3.854, -0.681], [-3.854, 3.854, -0.681], [-7.708, 7.708, -0.681], [3.854, 3.854, -0.681], [-7.708, 5.781, 0.681], [0.0, 5.781, 0.681], [-3.854, 5.781, 0.681], [-7.708, 9.634, 0.681], [0.0, 1.927, 0.681], [-1.927, 5.781, 2.044], [-9.634, 9.634, 2.044], [-1.927, 1.927, 2.044], [-5.781, 5.781, 2.044], [-5.781, 9.634, 2.044], [-1.927, 7.708, 3.406], [1.927, 3.854, 3.406], [-1.927, 3.854, 3.406], [-5.781, 7.708, 3.406], [-9.634, 7.708, 3.406], [0.0, 3.854, 4.769], [-7.708, 7.708, 4.769], [3.854, 3.854, 4.769], [-3.854, 3.854, 4.769], [-3.854, 7.708, 4.769], [-0.046, 5.783, 6.101], [-7.645, 9.64, 6.175], [-0.002, 1.922, 6.148], [-3.866, 5.773, 6.116], [-7.718, 5.789, 6.136], [1.962, 2.036, 7.448], [-1.99, 1.996, 7.436], [-5.792, 5.702, 7.475], [-1.956, 5.788, 7.486], [-5.712, 9.596, 7.614], [-5.674, 7.595, 8.811], [-2.054, 3.877, 8.858], [1.762, 3.964, 8.842], [-1.954, 7.671, 8.873], [-9.421, 6.979, 9.688], [-9.495, 9.31, 9.857], [-0.243, 0.689, 10.142], [-0.22, 3.33, 10.197], [-3.852, 7.647, 10.327], [-3.958, 3.615, 10.314], [-7.266, 8.159, 10.42], [-1.871, 4.73, 11.459], [-5.043, 5.503, 11.567], [-7.988, 6.037, 11.556], [-7.058, 10.468, 11.556], [1.638, 3.811, 11.649], [-0.352, 1.856, 12.45], [-3.574, 2.561, 12.498], [-8.963, 8.685, 12.615], [-2.884, 7.232, 12.577], [-5.965, 7.961, 12.643], [-1.538, 5.7, 13.245], [-4.639, 6.42, 13.347], [-10.768, 7.985, 13.309], [1.631, 4.999, 13.307], [-7.727, 7.166, 13.39], [-3.336, 4.898, 14.056], [-0.227, 4.19, 14.044], [2.877, 3.424, 14.107], [-6.462, 5.664, 14.133], [-9.526, 6.47, 14.184], [0.917, 1.528, 15.08], [-7.598, 8.399, 15.163], [-2.143, 2.275, 15.07], [-1.417, 6.828, 15.071], [-4.516, 7.576, 15.15], [-8.864, 9.968, 15.892], [-5.802, 9.127, 15.916], [-0.361, 3.059, 15.854], [-3.473, 3.751, 15.844], [-6.57, 4.47, 15.89], [1.416, 3.768, 16.69], [-7.079, 10.708, 16.677], [-1.696, 4.477, 16.709], [-4.783, 5.22, 16.656], [-7.859, 5.996, 16.689], [-9.008, 8.787, 17.676], [-5.942, 7.92, 17.642], [-0.523, 1.855, 17.642], [-3.634, 2.541, 17.621], [-2.861, 7.164, 17.671], [-10.8, 8.045, 18.447], [-7.739, 7.224, 18.428], [1.55, 4.959, 18.469], [-1.545, 5.671, 18.475], [-4.663, 6.399, 18.436], [2.853, 3.484, 19.292], [-9.523, 6.476, 19.192], [-0.207, 4.26, 19.364], [-3.356, 4.903, 19.213], [-6.462, 5.713, 19.262]]}}, {"contact_face": "(010)", "contact_strains_percent": [4.9, -4.5], "area_angstrom2": 89.1, "formula": "B30Ga54P48Pd75", "electron_barrier_eV": 1.38, "hole_barrier_eV": 0.85, "interface_energy_J_per_m2": 0.62, "rough_electron_barriers_at_the_semiconductors_upper_and_lower_faces_from_the_field_in_its_middle_eV": [1.46, 1.3], "k_mesh": [6, 2, 1], "largest_force_eV_per_angstrom": 0.037, "relaxation_settled": true, "thickest_mixed_layer_angstrom": 2.2, "contact_atoms": 105, "contact_atoms_over_3.6_angstrom_from_the_semiconductors": 65, "structure_from_the_learned_potential": {"lattice_angstrom": [[3.854, 3.854, 0.0], [-11.561, 11.561, 0.0], [-0.251, 1.298, 38.46]], "species": ["Pd", "Pd", "Pd", "Pd", "Pd", "Pd", "B", "B", "B", "B", "B", "B", "Pd", "Pd", "Pd", "Pd", "Pd", "Pd", "Pd", "Pd", "Pd", "Pd", "Pd", "Pd", "Ga", "Ga", "Ga", "Pd", "Ga", "Ga", "Pd", "Ga", "P", "P", "P", "P", "P", "P", "Ga", "Ga", "Ga", "Ga", "Ga", "Ga", "P", "P", "P", "P", "P", "P", "Ga", "Ga", "Ga", "Ga", "Ga", "Ga", "P", "P", "P", "P", "P", "P", "Ga", "Ga", "Ga", "Ga", "Ga", "Ga", "P", "P", "P", "P", "P", "P", "Ga", "Ga", "Ga", "Ga", "Ga", "Ga", "P", "P", "P", "P", "P", "P", "Ga", "Ga", "Ga", "Ga", "Ga", "Ga", "P", "P", "P", "P", "P", "P", "Ga", "Ga", "Ga", "Ga", "Ga", "Ga", "P", "P", "P", "P", "P", "P", "Ga", "Ga", "Ga", "Ga", "Ga", "Ga", "P", "P", "P", "P", "P", "P", "Ga", "Ga", "Pd", "Ga", "Ga", "Pd", "Ga", "Pd", "Pd", "Pd", "Pd", "Pd", "Ga", "Pd", "Pd", "Pd", "Pd", "Pd", "Pd", "B", "B", "B", "B", "B", "B", "Pd", "Pd", "Pd", "Pd", "Pd", "Pd", "Pd", "Pd", "Pd", "Pd", "Pd", "Pd", "B", "B", "B", "B", "B", "B", "Pd", "Pd", "Pd", "Pd", "Pd", "Pd", "Pd", "Pd", "Pd", "Pd", "Pd", "Pd", "B", "B", "B", "B", "B", "B", "Pd", "Pd", "Pd", "Pd", "Pd", "Pd", "Pd", "Pd", "Pd", "Pd", "Pd", "Pd", "B", "B", "B", "B", "B", "B", "Pd", "Pd", "Pd", "Pd", "Pd", "Pd"], "cartesian_positions_angstrom": [[0.004, 0.142, -15.604], [-8.316, 11.109, -15.65], [-2.766, 5.197, -15.561], [0.415, 4.423, -15.537], [-5.128, 10.263, -15.566], [-5.833, 5.781, -15.505], [2.234, 5.21, -14.824], [-7.207, 7.222, -14.778], [-6.492, 11.68, -14.758], [-0.982, 5.839, -14.69], [-4.064, 6.665, -14.685], [-9.668, 13.319, -14.254], [0.812, 6.661, -14.057], [-8.495, 8.76, -14.097], [-2.238, 7.37, -13.8], [-7.614, 13.156, -13.803], [-5.502, 8.028, -13.815], [-0.093, 2.263, -13.761], [-9.851, 11.485, -13.345], [2.175, 3.714, -13.353], [-3.54, 9.899, -13.016], [-1.43, 4.784, -12.978], [-6.434, 10.593, -13.017], [-4.347, 5.61, -12.904], [-0.248, 7.307, -11.838], [-7.347, 8.164, -11.864], [-3.76, 7.727, -11.694], [-1.867, 2.118, -11.597], [-8.127, 11.748, -11.574], [0.364, 3.689, -11.578], [-5.824, 13.148, -11.594], [-11.526, 11.569, -11.537], [-3.796, 9.761, -10.42], [-3.908, 5.697, -10.388], [-0.066, 5.634, -10.205], [-7.641, 9.807, -10.205], [-7.787, 13.553, -10.089], [0.082, 1.87, -10.08], [-5.783, 5.79, -8.972], [-2.045, 5.756, -8.91], [-5.652, 9.654, -8.924], [-1.946, 1.961, -8.817], [-5.764, 13.44, -8.818], [-9.629, 13.484, -8.658], [-1.957, 7.717, -7.568], [-5.756, 7.704, -7.566], [-1.967, 3.88, -7.482], [-5.735, 11.525, -7.485], [-9.616, 11.508, -7.433], [1.911, 3.897, -7.429], [-7.657, 7.712, -6.14], [-7.668, 11.55, -6.115], [-0.05, 7.707, -6.143], [-3.854, 7.708, -6.155], [0.002, 0.001, -6.1], [-0.035, 3.865, -6.114], [-7.708, 9.634, -4.769], [-7.708, 13.488, -4.769], [-3.854, 5.781, -4.769], [-3.854, 9.634, -4.769], [0.0, 1.927, -4.769], [0.0, 5.781, -4.769], [-5.781, 5.781, -3.406], [-5.781, 9.634, -3.406], [1.927, 5.781, -3.406], [-1.927, 5.781, -3.406], [-9.634, 9.634, -3.406], [1.927, 1.927, -3.406], [-5.781, 7.708, -2.044], [-5.781, 11.561, -2.044], [-1.927, 3.854, -2.044], [-1.927, 7.708, -2.044], [-9.634, 11.561, -2.044], [1.927, 3.854, -2.044], [0.0, 7.708, -0.681], [-3.854, 7.708, -0.681], [0.0, 0.0, -0.681], [0.0, 3.854, -0.681], [-3.854, 11.561, -0.681], [-7.708, 11.561, -0.681], [-3.854, 5.781, 0.681], [-3.854, 9.634, 0.681], [0.0, 1.927, 0.681], [0.0, 5.781, 0.681], [-7.708, 9.634, 0.681], [-7.708, 13.488, 0.681], [1.927, 5.781, 2.044], [-1.927, 5.781, 2.044], [-9.634, 9.634, 2.044], [1.927, 1.927, 2.044], [-5.781, 5.781, 2.044], [-5.781, 9.634, 2.044], [-1.927, 3.854, 3.406], [-1.927, 7.708, 3.406], [-9.634, 11.561, 3.406], [1.927, 3.854, 3.406], [-5.781, 7.708, 3.406], [-5.781, 11.561, 3.406], [0.0, 0.0, 4.769], [0.0, 3.854, 4.769], [-3.854, 11.561, 4.769], [-7.708, 11.561, 4.769], [0.0, 7.708, 4.769], [-3.854, 7.708, 4.769], [0.031, 1.924, 6.12], [0.036, 5.777, 6.135], [-7.73, 9.637, 6.133], [-7.704, 13.489, 6.162], [-3.872, 5.782, 6.109], [-3.888, 9.631, 6.125], [-1.938, 5.725, 7.446], [-1.952, 9.632, 7.462], [-5.812, 9.686, 7.492], [-1.855, 1.978, 7.499], [1.92, 1.956, 7.521], [-9.628, 9.608, 7.531], [-5.871, 7.73, 8.829], [-1.866, 7.657, 8.805], [1.906, 3.9, 8.907], [-9.63, 11.56, 8.893], [-1.962, 3.866, 8.895], [-5.783, 11.545, 8.953], [-3.836, 7.526, 10.079], [-0.065, 4.696, 10.076], [-0.008, 7.334, 10.141], [-0.018, 0.138, 10.247], [-7.719, 11.593, 10.332], [-5.653, 5.719, 10.424], [-3.867, 11.331, 10.431], [-6.24, 14.035, 11.55], [-7.069, 9.577, 11.734], [1.676, 3.476, 11.693], [-4.165, 9.094, 11.932], [-1.663, 3.373, 11.807], [-1.118, 8.148, 12.315], [-3.199, 6.32, 12.433], [-0.124, 5.768, 12.391], [0.076, 1.151, 12.473], [-8.501, 12.335, 12.545], [-5.331, 11.608, 12.648], [-6.1, 7.078, 12.773], [1.899, 5.331, 12.809], [-1.735, 4.821, 13.248], [-6.73, 13.096, 13.321], [-7.474, 8.558, 13.501], [1.62, 2.217, 13.368], [-4.316, 7.788, 13.542], [0.06, 3.535, 14.13], [-8.838, 10.035, 14.22], [-8.148, 14.468, 14.204], [-5.683, 9.308, 14.339], [-3.297, 4.017, 14.28], [-2.541, 8.505, 14.354], [-6.912, 11.951, 15.178], [-3.756, 11.25, 15.294], [-10.136, 12.61, 15.143], [-1.353, 5.902, 15.036], [2.015, 5.398, 14.913], [-4.443, 6.63, 15.297], [-8.74, 11.212, 15.969], [-5.576, 10.512, 16.044], [3.449, 4.124, 15.929], [-3.074, 5.152, 16.057], [0.201, 4.672, 15.897], [-2.412, 9.758, 16.036], [-6.69, 14.279, 16.793], [-7.384, 9.76, 16.815], [1.64, 3.347, 16.768], [-1.038, 8.261, 16.815], [-1.588, 3.801, 16.774], [-4.208, 9.011, 16.834], [-8.624, 12.353, 17.75], [-5.453, 11.667, 17.805], [-0.269, 1.354, 17.72], [-2.932, 6.366, 17.792], [0.296, 5.779, 17.693], [-6.128, 7.072, 17.811], [-6.828, 13.13, 18.576], [-7.495, 8.563, 18.575], [1.515, 2.19, 18.55], [-1.127, 7.14, 18.591], [-1.758, 2.675, 18.544], [-4.31, 7.827, 18.579], [-8.244, 14.505, 19.405], [-8.864, 10.033, 19.365], [0.033, 3.499, 19.379], [-2.514, 8.587, 19.397], [-3.183, 4.074, 19.373], [-5.684, 9.309, 19.351], [-6.924, 11.946, 20.349], [-3.749, 11.219, 20.338], [-10.174, 12.613, 20.344], [-1.261, 6.027, 20.365], [1.956, 5.374, 20.304], [-4.46, 6.688, 20.353], [-8.731, 11.19, 21.15], [-5.561, 10.476, 21.106], [3.446, 4.09, 21.185], [-3.087, 5.259, 21.153], [0.158, 4.589, 21.161], [-2.395, 9.779, 21.173], [-6.652, 14.274, 21.958], [-7.339, 9.686, 21.895], [1.66, 3.345, 22.144], [-1.034, 8.347, 21.979], [-1.704, 3.812, 21.894], [-4.199, 9.031, 21.962]]}, "structure_relaxed_in_r2scan": {"lattice_angstrom": [[3.854, 3.854, 0.0], [-11.561, 11.561, 0.0], [-0.259, 1.293, 38.459]], "species": ["Pd", "Pd", "Pd", "Pd", "Pd", "Pd", "B", "B", "B", "B", "B", "B", "Pd", "Pd", "Pd", "Pd", "Pd", "Pd", "Pd", "Pd", "Pd", "Pd", "Pd", "Pd", "Ga", "Ga", "Ga", "Pd", "Ga", "Ga", "Pd", "Ga", "P", "P", "P", "P", "P", "P", "Ga", "Ga", "Ga", "Ga", "Ga", "Ga", "P", "P", "P", "P", "P", "P", "Ga", "Ga", "Ga", "Ga", "Ga", "Ga", "P", "P", "P", "P", "P", "P", "Ga", "Ga", "Ga", "Ga", "Ga", "Ga", "P", "P", "P", "P", "P", "P", "Ga", "Ga", "Ga", "Ga", "Ga", "Ga", "P", "P", "P", "P", "P", "P", "Ga", "Ga", "Ga", "Ga", "Ga", "Ga", "P", "P", "P", "P", "P", "P", "Ga", "Ga", "Ga", "Ga", "Ga", "Ga", "P", "P", "P", "P", "P", "P", "Ga", "Ga", "Ga", "Ga", "Ga", "Ga", "P", "P", "P", "P", "P", "P", "Ga", "Ga", "Pd", "Ga", "Ga", "Pd", "Ga", "Pd", "Pd", "Pd", "Pd", "Pd", "Ga", "Pd", "Pd", "Pd", "Pd", "Pd", "Pd", "B", "B", "B", "B", "B", "B", "Pd", "Pd", "Pd", "Pd", "Pd", "Pd", "Pd", "Pd", "Pd", "Pd", "Pd", "Pd", "B", "B", "B", "B", "B", "B", "Pd", "Pd", "Pd", "Pd", "Pd", "Pd", "Pd", "Pd", "Pd", "Pd", "Pd", "Pd", "B", "B", "B", "B", "B", "B", "Pd", "Pd", "Pd", "Pd", "Pd", "Pd", "Pd", "Pd", "Pd", "Pd", "Pd", "Pd", "B", "B", "B", "B", "B", "B", "Pd", "Pd", "Pd", "Pd", "Pd", "Pd"], "cartesian_positions_angstrom": [[0.008, 0.148, -15.593], [-8.31, 11.11, -15.634], [-2.76, 5.223, -15.574], [0.416, 4.437, -15.546], [-5.142, 10.265, -15.573], [-5.84, 5.796, -15.513], [2.233, 5.248, -14.81], [-7.212, 7.211, -14.764], [-6.483, 11.705, -14.748], [-0.98, 5.882, -14.708], [-4.074, 6.656, -14.694], [-9.663, 13.321, -14.245], [0.822, 6.695, -14.072], [-8.497, 8.753, -14.081], [-2.226, 7.394, -13.783], [-7.622, 13.156, -13.774], [-5.501, 8.019, -13.801], [-0.076, 2.219, -13.712], [-9.834, 11.479, -13.346], [2.154, 3.733, -13.366], [-3.566, 9.906, -13.005], [-1.363, 4.778, -13.034], [-6.453, 10.597, -13.028], [-4.277, 5.604, -12.912], [-0.278, 7.296, -11.838], [-7.34, 8.161, -11.85], [-3.768, 7.727, -11.68], [-1.897, 2.18, -11.599], [-8.121, 11.739, -11.562], [0.354, 3.678, -11.563], [-5.809, 13.138, -11.564], [-11.526, 11.553, -11.557], [-3.795, 9.773, -10.41], [-3.918, 5.71, -10.383], [-0.077, 5.627, -10.2], [-7.612, 9.805, -10.206], [-7.814, 13.552, -10.098], [0.085, 1.854, -10.091], [-5.787, 5.787, -8.968], [-2.054, 5.75, -8.916], [-5.644, 9.647, -8.916], [-1.95, 1.952, -8.835], [-5.769, 13.438, -8.848], [-9.64, 13.477, -8.651], [-1.958, 7.71, -7.569], [-5.754, 7.703, -7.556], [-1.97, 3.87, -7.491], [-5.733, 11.532, -7.492], [-9.616, 11.497, -7.443], [1.906, 3.894, -7.436], [-7.659, 7.713, -6.144], [-7.668, 11.548, -6.123], [-0.051, 7.702, -6.149], [-3.852, 7.706, -6.155], [-0.001, -0.002, -6.108], [-0.04, 3.864, -6.119], [-7.708, 9.634, -4.769], [-7.708, 13.488, -4.769], [-3.854, 5.781, -4.769], [-3.854, 9.634, -4.769], [0.0, 1.927, -4.769], [0.0, 5.781, -4.769], [-5.781, 5.781, -3.406], [-5.781, 9.634, -3.406], [1.927, 5.781, -3.406], [-1.927, 5.781, -3.406], [-9.634, 9.634, -3.406], [1.927, 1.927, -3.406], [-5.781, 7.708, -2.044], [-5.781, 11.561, -2.044], [-1.927, 3.854, -2.044], [-1.927, 7.708, -2.044], [-9.634, 11.561, -2.044], [1.927, 3.854, -2.044], [0.0, 7.708, -0.681], [-3.854, 7.708, -0.681], [0.0, 0.0, -0.681], [0.0, 3.854, -0.681], [-3.854, 11.561, -0.681], [-7.708, 11.561, -0.681], [-3.854, 5.781, 0.681], [-3.854, 9.634, 0.681], [0.0, 1.927, 0.681], [0.0, 5.781, 0.681], [-7.708, 9.634, 0.681], [-7.708, 13.488, 0.681], [1.927, 5.781, 2.044], [-1.927, 5.781, 2.044], [-9.634, 9.634, 2.044], [1.927, 1.927, 2.044], [-5.781, 5.781, 2.044], [-5.781, 9.634, 2.044], [-1.927, 3.854, 3.406], [-1.927, 7.708, 3.406], [-9.634, 11.561, 3.406], [1.927, 3.854, 3.406], [-5.781, 7.708, 3.406], [-5.781, 11.561, 3.406], [0.0, 0.0, 4.769], [0.0, 3.854, 4.769], [-3.854, 11.561, 4.769], [-7.708, 11.561, 4.769], [0.0, 7.708, 4.769], [-3.854, 7.708, 4.769], [0.035, 1.923, 6.12], [0.034, 5.781, 6.132], [-7.722, 9.638, 6.13], [-7.706, 13.489, 6.164], [-3.869, 5.783, 6.115], [-3.882, 9.631, 6.122], [-1.932, 5.735, 7.448], [-1.951, 9.635, 7.469], [-5.801, 9.68, 7.489], [-1.86, 1.982, 7.49], [1.92, 1.944, 7.533], [-9.623, 9.622, 7.528], [-5.861, 7.738, 8.831], [-1.868, 7.662, 8.809], [1.901, 3.909, 8.883], [-9.599, 11.557, 8.918], [-1.93, 3.869, 8.87], [-5.755, 11.55, 8.915], [-3.825, 7.489, 10.099], [-0.055, 4.712, 10.078], [0.01, 7.343, 10.153], [-0.03, 0.163, 10.224], [-7.652, 11.702, 10.344], [-5.659, 5.724, 10.444], [-3.863, 11.353, 10.417], [-6.319, 14.039, 11.572], [-7.113, 9.624, 11.757], [1.695, 3.494, 11.722], [-4.19, 9.106, 11.927], [-1.66, 3.403, 11.806], [-1.128, 8.13, 12.311], [-3.194, 6.319, 12.429], [-0.084, 5.752, 12.39], [0.075, 1.188, 12.452], [-8.521, 12.316, 12.561], [-5.334, 11.613, 12.605], [-6.116, 7.104, 12.73], [1.927, 5.375, 12.836], [-1.699, 4.828, 13.268], [-6.744, 13.058, 13.331], [-7.482, 8.552, 13.498], [1.624, 2.219, 13.365], [-4.318, 7.785, 13.516], [0.048, 3.515, 14.157], [-8.844, 10.013, 14.214], [-8.141, 14.487, 14.182], [-5.689, 9.293, 14.343], [-3.298, 4.024, 14.261], [-2.543, 8.487, 14.354], [-6.913, 11.938, 15.166], [-3.762, 11.238, 15.27], [-10.117, 12.596, 15.126], [-1.339, 5.908, 15.042], [2.004, 5.395, 14.934], [-4.469, 6.628, 15.267], [-8.74, 11.189, 15.972], [-5.572, 10.512, 16.04], [3.457, 4.115, 15.923], [-3.096, 5.161, 16.029], [0.188, 4.661, 15.917], [-2.419, 9.739, 16.038], [-6.701, 14.278, 16.795], [-7.381, 9.751, 16.81], [1.643, 3.34, 16.786], [-1.033, 8.268, 16.821], [-1.608, 3.809, 16.776], [-4.215, 9.012, 16.828], [-8.629, 12.349, 17.748], [-5.46, 11.671, 17.791], [-0.273, 1.363, 17.705], [-2.929, 6.379, 17.757], [0.296, 5.769, 17.709], [-6.13, 7.083, 17.785], [-6.835, 13.121, 18.578], [-7.501, 8.565, 18.568], [1.511, 2.176, 18.564], [-1.132, 7.139, 18.582], [-1.76, 2.685, 18.542], [-4.313, 7.831, 18.568], [-8.252, 14.494, 19.424], [-8.871, 10.026, 19.373], [0.025, 3.476, 19.404], [-2.524, 8.578, 19.402], [-3.191, 4.084, 19.37], [-5.693, 9.299, 19.359], [-6.935, 11.935, 20.346], [-3.763, 11.207, 20.309], [-10.178, 12.607, 20.366], [-1.261, 6.022, 20.351], [1.952, 5.363, 20.3], [-4.459, 6.661, 20.312], [-8.741, 11.181, 21.168], [-5.569, 10.46, 21.112], [3.44, 4.08, 21.203], [-3.077, 5.261, 21.146], [0.163, 4.594, 21.162], [-2.395, 9.794, 21.161], [-6.664, 14.276, 21.979], [-7.358, 9.673, 21.903], [1.65, 3.34, 22.149], [-1.034, 8.367, 21.986], [-1.704, 3.808, 21.889], [-4.201, 9.025, 21.954]]}}, {"contact_face": "(010)", "contact_strains_percent": [3.5, -3.2], "area_angstrom2": 89.1, "formula": "B24Ga54P48Pd63", "electron_barrier_eV": 1.17, "hole_barrier_eV": 1.07, "interface_energy_J_per_m2": 0.74, "k_mesh": [4, 2, 1], "largest_force_eV_per_angstrom": 0.065, "relaxation_settled": true, "thickest_mixed_layer_angstrom": 0.6, "contact_atoms": 87, "contact_atoms_over_3.6_angstrom_from_the_semiconductors": 50, "structure_from_the_learned_potential": {"lattice_angstrom": [[7.707, 0.0, 0.0], [0.0, 11.561, 0.0], [1.734, 1.279, 35.892]], "species": ["Pd", "Pd", "Pd", "Pd", "Pd", "Pd", "B", "B", "B", "B", "B", "B", "Pd", "Pd", "Pd", "Pd", "Pd", "Pd", "Pd", "Pd", "Pd", "Pd", "Pd", "Pd", "Ga", "Ga", "Ga", "Ga", "Pd", "Ga", "Ga", "Pd", "P", "P", "P", "P", "P", "P", "Ga", "Ga", "Ga", "Ga", "Ga", "Ga", "P", "P", "P", "P", "P", "P", "Ga", "Ga", "Ga", "Ga", "Ga", "Ga", "P", "P", "P", "P", "P", "P", "Ga", "Ga", "Ga", "Ga", "Ga", "Ga", "P", "P", "P", "P", "P", "P", "Ga", "Ga", "Ga", "Ga", "Ga", "Ga", "P", "P", "P", "P", "P", "P", "Ga", "Ga", "Ga", "Ga", "Ga", "Ga", "P", "P", "P", "P", "P", "P", "Ga", "Ga", "Ga", "Ga", "Ga", "Ga", "P", "P", "P", "P", "P", "P", "Ga", "Ga", "Ga", "Ga", "Ga", "Ga", "P", "P", "P", "P", "P", "P", "Pd", "Ga", "Ga", "Ga", "Ga", "Ga", "Ga", "Pd", "Pd", "Pd", "Pd", "Pd", "Pd", "Pd", "Pd", "Pd", "Pd", "Pd", "Pd", "B", "B", "B", "B", "B", "B", "Pd", "Pd", "Pd", "Pd", "Pd", "Pd", "Pd", "Pd", "Pd", "Pd", "Pd", "Pd", "B", "B", "B", "B", "B", "B", "Pd", "Pd", "Pd", "Pd", "Pd", "Pd", "Pd", "Pd", "Pd", "Pd", "Pd", "Pd", "B", "B", "B", "B", "B", "B", "Pd", "Pd", "Pd", "Pd", "Pd", "Pd"], "cartesian_positions_angstrom": [[1.995, 4.929, -15.763], [4.539, 2.992, -15.69], [7.119, 6.805, -15.67], [1.992, 10.625, -15.61], [4.607, 8.751, -15.613], [7.093, 1.008, -15.576], [1.35, 6.717, -14.843], [6.406, 2.892, -14.798], [3.973, 10.608, -14.792], [3.982, 4.928, -14.845], [6.588, 8.794, -14.777], [1.29, 0.914, -14.63], [3.331, 0.934, -14.058], [3.296, 6.753, -14.053], [0.81, 8.545, -14.001], [0.587, 2.828, -13.962], [5.963, 10.63, -13.955], [5.799, 4.716, -13.795], [3.0, 3.834, -13.447], [5.911, 7.531, -13.284], [3.427, 9.583, -13.064], [0.741, 5.741, -13.115], [1.109, 11.147, -12.966], [5.628, 2.057, -13.021], [3.936, 0.12, -11.722], [7.489, 3.741, -11.733], [3.989, 7.495, -11.703], [6.871, 0.333, -11.715], [1.966, 1.955, -11.65], [7.747, 7.641, -11.638], [4.367, 3.819, -11.501], [5.955, 9.589, -11.228], [0.567, 9.788, -10.93], [3.696, 9.587, -10.408], [0.065, 5.708, -10.289], [3.92, 1.916, -10.142], [3.934, 5.726, -10.187], [7.667, 1.941, -10.169], [1.844, 9.652, -8.917], [5.856, 5.81, -8.859], [1.958, 5.724, -8.888], [1.935, 1.92, -8.817], [5.616, 9.646, -8.83], [5.806, 1.942, -8.73], [1.912, 7.7, -7.566], [1.913, 11.534, -7.503], [5.8, 7.73, -7.505], [1.934, 3.847, -7.476], [5.775, 11.536, -7.466], [5.797, 3.899, -7.455], [3.834, -0.008, -6.116], [3.858, 3.86, -6.115], [3.841, 7.712, -6.149], [0.005, -0.01, -6.114], [0.016, 3.858, -6.11], [0.017, 7.713, -6.133], [3.854, 1.927, -4.769], [3.854, 5.781, -4.769], [3.854, 9.634, -4.769], [0.0, 1.927, -4.769], [0.0, 5.781, -4.769], [0.0, 9.634, -4.769], [5.781, 9.634, -3.406], [5.781, 1.927, -3.406], [5.781, 5.781, -3.406], [1.927, 9.634, -3.406], [1.927, 1.927, -3.406], [1.927, 5.781, -3.406], [5.781, 0.0, -2.044], [5.781, 3.854, -2.044], [5.781, 7.708, -2.044], [1.927, 0.0, -2.044], [1.927, 3.854, -2.044], [1.927, 7.708, -2.044], [0.0, 7.708, -0.681], [0.0, 0.0, -0.681], [0.0, 3.854, -0.681], [3.854, 7.708, -0.681], [3.854, 0.0, -0.681], [3.854, 3.854, -0.681], [0.0, 9.634, 0.681], [0.0, 1.927, 0.681], [0.0, 5.781, 0.681], [3.854, 9.634, 0.681], [3.854, 1.927, 0.681], [3.854, 5.781, 0.681], [1.927, 5.781, 2.044], [1.927, 9.634, 2.044], [1.927, 1.927, 2.044], [5.781, 5.781, 2.044], [5.781, 9.634, 2.044], [5.781, 1.927, 2.044], [1.927, 7.708, 3.406], [1.927, 0.0, 3.406], [1.927, 3.854, 3.406], [5.781, 7.708, 3.406], [5.781, 0.0, 3.406], [5.781, 3.854, 3.406], [3.854, 3.854, 4.769], [3.854, 7.708, 4.769], [3.854, 0.0, 4.769], [7.708, 3.854, 4.769], [7.708, 7.708, 4.769], [7.708, 0.0, 4.769], [3.822, 5.782, 6.129], [3.889, 9.638, 6.11], [3.866, 1.917, 6.176], [7.688, 5.79, 6.103], [7.706, 9.632, 6.158], [7.713, 1.918, 6.15], [1.983, 9.607, 7.454], [5.767, 5.881, 7.449], [1.88, 5.717, 7.472], [5.767, 9.539, 7.505], [1.917, 1.9, 7.537], [5.808, 2.007, 7.539], [1.73, 7.661, 8.771], [5.952, 4.008, 8.798], [1.996, 11.484, 8.842], [1.989, 3.842, 8.922], [5.421, 7.66, 9.01], [5.91, 0.737, 9.552], [5.91, 10.004, 9.918], [7.511, 7.767, 10.12], [4.098, 3.833, 10.143], [0.031, 3.764, 10.369], [3.774, 0.084, 10.364], [3.199, 7.105, 10.465], [0.605, 10.604, 10.577], [7.52, 1.233, 11.234], [2.264, 4.714, 11.46], [5.204, 7.862, 11.63], [4.941, 2.101, 11.638], [2.678, 9.699, 11.672], [7.477, 6.025, 11.832], [4.93, 5.006, 12.419], [7.686, 8.917, 12.436], [2.454, 1.141, 12.407], [5.093, 10.879, 12.574], [2.529, 7.143, 12.834], [7.611, 3.395, 12.834], [0.541, 1.362, 13.258], [5.696, 9.008, 13.31], [3.08, 5.16, 13.369], [5.596, 3.212, 13.336], [3.103, 10.918, 13.295], [0.529, 7.089, 13.412], [3.618, 3.213, 14.062], [1.12, 10.988, 14.069], [6.306, 1.334, 14.135], [6.273, 7.137, 14.199], [3.789, 9.104, 14.265], [1.189, 5.258, 14.315], [3.726, 0.379, 15.073], [3.742, 6.097, 15.209], [1.138, 2.219, 15.138], [6.337, 10.017, 15.107], [1.126, 8.129, 15.178], [6.196, 4.243, 15.142], [5.665, 0.321, 15.892], [5.677, 6.143, 15.987], [3.098, 2.246, 15.898], [0.573, 10.052, 15.913], [3.086, 8.017, 15.923], [0.444, 4.085, 15.905], [5.034, 2.197, 16.716], [5.047, 8.029, 16.734], [2.432, 4.089, 16.721], [7.604, 0.313, 16.744], [2.498, 9.947, 16.735], [7.602, 6.03, 16.756], [5.061, 10.916, 17.7], [4.991, 5.05, 17.702], [2.486, 1.27, 17.704], [7.625, 8.997, 17.688], [2.464, 7.013, 17.684], [7.575, 3.193, 17.732], [3.117, 10.951, 18.507], [3.033, 5.079, 18.49], [0.543, 1.328, 18.513], [5.692, 9.045, 18.508], [0.536, 7.099, 18.479], [5.59, 3.168, 18.525], [6.299, 1.325, 19.321], [6.294, 7.122, 19.244], [3.675, 3.254, 19.414], [1.165, 10.993, 19.294], [3.736, 9.047, 19.26], [1.126, 5.215, 19.353]]}, "structure_relaxed_in_r2scan": {"lattice_angstrom": [[7.707, 0.0, 0.0], [0.0, 11.561, 0.0], [1.735, 1.295, 35.887]], "species": ["Pd", "Pd", "Pd", "Pd", "Pd", "Pd", "B", "B", "B", "B", "B", "B", "Pd", "Pd", "Pd", "Pd", "Pd", "Pd", "Pd", "Pd", "Pd", "Pd", "Pd", "Pd", "Ga", "Ga", "Ga", "Ga", "Pd", "Ga", "Ga", "Pd", "P", "P", "P", "P", "P", "P", "Ga", "Ga", "Ga", "Ga", "Ga", "Ga", "P", "P", "P", "P", "P", "P", "Ga", "Ga", "Ga", "Ga", "Ga", "Ga", "P", "P", "P", "P", "P", "P", "Ga", "Ga", "Ga", "Ga", "Ga", "Ga", "P", "P", "P", "P", "P", "P", "Ga", "Ga", "Ga", "Ga", "Ga", "Ga", "P", "P", "P", "P", "P", "P", "Ga", "Ga", "Ga", "Ga", "Ga", "Ga", "P", "P", "P", "P", "P", "P", "Ga", "Ga", "Ga", "Ga", "Ga", "Ga", "P", "P", "P", "P", "P", "P", "Ga", "Ga", "Ga", "Ga", "Ga", "Ga", "P", "P", "P", "P", "P", "P", "Pd", "Ga", "Ga", "Ga", "Ga", "Ga", "Ga", "Pd", "Pd", "Pd", "Pd", "Pd", "Pd", "Pd", "Pd", "Pd", "Pd", "Pd", "Pd", "B", "B", "B", "B", "B", "B", "Pd", "Pd", "Pd", "Pd", "Pd", "Pd", "Pd", "Pd", "Pd", "Pd", "Pd", "Pd", "B", "B", "B", "B", "B", "B", "Pd", "Pd", "Pd", "Pd", "Pd", "Pd", "Pd", "Pd", "Pd", "Pd", "Pd", "Pd", "B", "B", "B", "B", "B", "B", "Pd", "Pd", "Pd", "Pd", "Pd", "Pd"], "cartesian_positions_angstrom": [[1.998, 4.91, -15.736], [4.521, 2.955, -15.653], [7.127, 6.783, -15.669], [1.988, 10.616, -15.62], [4.602, 8.766, -15.613], [7.107, 1.0, -15.587], [1.346, 6.708, -14.837], [6.415, 2.874, -14.803], [3.954, 10.601, -14.793], [3.973, 4.92, -14.809], [6.578, 8.796, -14.763], [1.315, 0.924, -14.673], [3.319, 0.898, -14.02], [3.281, 6.763, -14.047], [0.804, 8.526, -13.984], [0.603, 2.83, -13.98], [5.937, 10.657, -13.954], [5.816, 4.701, -13.829], [3.02, 3.788, -13.427], [5.89, 7.512, -13.318], [3.37, 9.595, -13.059], [0.723, 5.738, -13.122], [1.03, 11.173, -12.995], [5.629, 2.052, -13.034], [3.99, 0.11, -11.703], [7.478, 3.748, -11.759], [3.972, 7.515, -11.724], [6.84, 0.332, -11.684], [1.954, 1.941, -11.652], [7.708, 7.642, -11.642], [4.454, 3.838, -11.524], [5.943, 9.589, -11.274], [0.567, 9.789, -10.947], [3.692, 9.601, -10.397], [0.091, 5.707, -10.295], [3.912, 1.929, -10.164], [3.938, 5.739, -10.206], [7.642, 1.967, -10.179], [1.836, 9.663, -8.939], [5.868, 5.814, -8.885], [1.972, 5.734, -8.895], [1.924, 1.923, -8.845], [5.631, 9.645, -8.869], [5.792, 1.948, -8.73], [1.916, 7.714, -7.57], [1.912, 11.542, -7.512], [5.81, 7.732, -7.514], [1.936, 3.849, -7.483], [5.78, 11.535, -7.474], [5.795, 3.908, -7.461], [3.837, -0.01, -6.131], [3.858, 3.86, -6.124], [3.844, 7.714, -6.167], [0.005, -0.008, -6.125], [0.015, 3.858, -6.121], [0.024, 7.712, -6.144], [3.854, 1.927, -4.769], [3.854, 5.781, -4.769], [3.854, 9.634, -4.769], [0.0, 1.927, -4.769], [0.0, 5.781, -4.769], [0.0, 9.634, -4.769], [5.781, 9.634, -3.406], [5.781, 1.927, -3.406], [5.781, 5.781, -3.406], [1.927, 9.634, -3.406], [1.927, 1.927, -3.406], [1.927, 5.781, -3.406], [5.781, 0.0, -2.044], [5.781, 3.854, -2.044], [5.781, 7.708, -2.044], [1.927, 0.0, -2.044], [1.927, 3.854, -2.044], [1.927, 7.708, -2.044], [0.0, 7.708, -0.681], [0.0, 0.0, -0.681], [0.0, 3.854, -0.681], [3.854, 7.708, -0.681], [3.854, 0.0, -0.681], [3.854, 3.854, -0.681], [0.0, 9.634, 0.681], [0.0, 1.927, 0.681], [0.0, 5.781, 0.681], [3.854, 9.634, 0.681], [3.854, 1.927, 0.681], [3.854, 5.781, 0.681], [1.927, 5.781, 2.044], [1.927, 9.634, 2.044], [1.927, 1.927, 2.044], [5.781, 5.781, 2.044], [5.781, 9.634, 2.044], [5.781, 1.927, 2.044], [1.927, 7.708, 3.406], [1.927, 0.0, 3.406], [1.927, 3.854, 3.406], [5.781, 7.708, 3.406], [5.781, 0.0, 3.406], [5.781, 3.854, 3.406], [3.854, 3.854, 4.769], [3.854, 7.708, 4.769], [3.854, 0.0, 4.769], [7.708, 3.854, 4.769], [7.708, 7.708, 4.769], [7.708, 0.0, 4.769], [3.83, 5.782, 6.132], [3.894, 9.634, 6.11], [3.868, 1.919, 6.17], [7.686, 5.79, 6.097], [7.704, 9.633, 6.152], [7.717, 1.922, 6.154], [1.981, 9.595, 7.444], [5.776, 5.895, 7.466], [1.876, 5.704, 7.469], [5.769, 9.562, 7.526], [1.926, 1.892, 7.546], [5.807, 1.999, 7.543], [1.715, 7.645, 8.76], [5.958, 4.002, 8.781], [2.022, 11.469, 8.823], [1.986, 3.832, 8.922], [5.396, 7.668, 9.012], [5.878, 0.753, 9.568], [5.907, 10.009, 9.923], [7.497, 7.77, 10.139], [4.101, 3.858, 10.14], [0.016, 3.664, 10.365], [3.754, 0.072, 10.402], [3.211, 7.143, 10.452], [0.637, 10.564, 10.536], [7.439, 1.088, 11.344], [2.239, 4.684, 11.454], [5.213, 7.845, 11.639], [4.915, 2.124, 11.653], [2.672, 9.698, 11.726], [7.451, 5.994, 11.848], [4.89, 5.01, 12.395], [7.689, 8.916, 12.431], [2.434, 1.158, 12.419], [5.1, 10.88, 12.576], [2.557, 7.122, 12.821], [7.64, 3.37, 12.808], [0.538, 1.367, 13.317], [5.71, 8.997, 13.314], [3.057, 5.134, 13.375], [5.607, 3.243, 13.307], [3.121, 10.949, 13.313], [0.545, 7.096, 13.382], [3.628, 3.206, 14.064], [1.113, 10.98, 14.063], [6.292, 1.361, 14.158], [6.281, 7.127, 14.185], [3.8, 9.104, 14.258], [1.176, 5.256, 14.303], [3.721, 0.4, 15.077], [3.737, 6.113, 15.196], [1.124, 2.242, 15.16], [6.325, 10.034, 15.096], [1.154, 8.142, 15.139], [6.22, 4.254, 15.11], [5.668, 0.339, 15.902], [5.669, 6.131, 15.961], [3.095, 2.262, 15.902], [0.563, 10.038, 15.896], [3.105, 8.038, 15.934], [0.456, 4.132, 15.939], [5.032, 2.214, 16.728], [5.048, 8.007, 16.751], [2.44, 4.108, 16.723], [7.604, 0.294, 16.754], [2.492, 9.956, 16.732], [7.6, 6.059, 16.74], [5.055, 10.894, 17.682], [5.014, 5.075, 17.716], [2.482, 1.264, 17.697], [7.622, 8.982, 17.668], [2.458, 7.009, 17.672], [7.59, 3.196, 17.73], [3.113, 10.948, 18.505], [3.049, 5.096, 18.492], [0.542, 1.32, 18.511], [5.699, 9.04, 18.511], [0.532, 7.094, 18.479], [5.616, 3.193, 18.52], [6.293, 1.332, 19.315], [6.306, 7.142, 19.286], [3.684, 3.251, 19.388], [1.157, 10.995, 19.309], [3.738, 9.052, 19.27], [1.134, 5.222, 19.355]]}}], "notes_on_the_results": {"notes": ["in 2 of its 4 cells the two crystals have mixed, so the interface isn't abrupt: the barrier there is that of the mixed layer found, and not of the contact's own crystal and face, and the interface energy includes the heat of that reaction, as far as this thin cell and short search let it go", "the search could add or remove atoms at the chemical potentials given, as if from a reservoir, and the interface energy includes what that gained; had the two crystals been their only source, with pure elements left over, the same cells would give 1.18 J/m², or less if those elements reacted in turn"]}, "run_times": ["structure search with the learned potential PET-MAD, 7 runs (126 to 216 atoms): 459 to 1,271 s each on 16 vCPUs (AMD EPYC).", "r²SCAN relaxation in our DFT code, 3 runs (126 to 189 atoms): 297 to 359 s each on 16 vCPUs (AMD EPYC, Intel Xeon).", "r²SCAN single point in our DFT code (126 atoms): 632 s on 16 vCPUs (AMD EPYC).", "r²SCAN single point in our DFT code, 2 runs (158 to 189 atoms): 216 to 283 s each on 16 vCPUs (AMD EPYC).", "r²SCAN relaxation in our DFT code (207 atoms): 508 s on 60 vCPUs (Intel Xeon).", "r²SCAN single point in our DFT code (207 atoms): 314 s on 60 vCPUs (Intel Xeon)."]}